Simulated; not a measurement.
{"formula": "Mn3Al", "space_group": "I4/mmm", "property": "magnetic moments under pressure", "method": {"name": "r²SCAN, from cells of slightly less and more volume with the shape and atoms relaxed, at 0 K", "program": "dft", "known_error": "In our tests of r²SCAN on three strongly magnetic metals, the net moment's fall with pressure was within 12% of the measured one in two of them, but three times too small in YFe₂, and in 29 crystals whose d ln m/d ln V was 1 or more, another meta-GGA found no magnetic order in half, and typically differed by a factor of two in the rest."}, "notes": ["r²SCAN can give V, Cr or Mn moments that are too large, or that the real metal lacks, and may then make it far too soft. In one test, on ten metals in which a third or more of the atoms were of those elements and had at least 1 μB, three bulk moduli were 24 to 43% below the measured ones, and the rest within 18%.", "The remaining notes are on the crystal's structure and ground state.", "r²SCAN can give a metal moments that are too large, or that the real one lacks, and can choose the wrong order.", "r²SCAN's large moments on Mn made several metals' volumes over 5% too large in our tests."], "caution": "The crystal's structure or ground state is in some doubt; see the notes after the results.", "structure": {"cell": {"a": 3.84, "c": 7.268}, "sites": [["Mn", "2a", 0, 0, 0], ["Mn", "4d", 0, 0.5, 0.25], ["Al", "2b", 0, 0, 0.5]], "relaxed_in": "r²SCAN", "starting_structure": "a calculated one from the Alexandria database"}, "values": {"log_moment_slope_with_log_volume": 1.04, "hydrostatic_bulk_modulus_GPa": 99.4}, "ground_state": {"method": "r²SCAN", "program": "dft", "energy_above_hull_meV_per_atom": 0, "magnetic_order": "ferrimagnetic"}, "notes_on_the_results": {"notes": ["With 2% less and more volume (steps of 0.02 in ln V), and the shape and atoms relaxed, in the same magnetic order, the pressure changes by +2.09 and −1.89 GPa, which is a bulk modulus of 99.4 GPa. Each 1% of volume changes a by 0.31% and c by 0.38%.", "The integral of the spin density's size, which is 2.51 μB per atom, changes by −2.09% when squeezed and by +2.06% when stretched, so d ln m/d ln V is 1.04. The net moment changes by −0.025 and +0.024 μB per formula unit.", "The remaining notes are on the crystal's structure and ground state.", "The crystal's relaxation moved far from the starting structure.", "The crystal's relaxation began in space group Immm with 4 atoms in the primitive cell, and ended within 0.03 Å of the higher symmetry of space group I4/mmm."]}, "run_times": {"this_property": ["r²SCAN relaxation in a fixed cell, 5 runs (4 atoms, 3,888 k-points, spin-polarised, 1 step): 8 to 12 s each on 16 vCPUs (AMD EPYC), summing to 50 s."]}}